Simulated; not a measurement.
{"formula": "Rb2TlRhCl6", "space_group": "Fm-3m", "property": "spin–orbit splittings at the band edges", "method": {"name": "r²SCAN with spin–orbit coupling", "program": "dft", "known_error": "In our tests on 11 semiconductors with no atom heavier than tellurium, r²SCAN's split-off energies were typically 5% under the measured ones (in Carrier and Wei, arXiv:cond-mat/0403409), while its gaps are usually too narrow, and its spin splittings have had only one test against measurement (Sakano et al., arXiv:1205.3005)."}, "notes": ["The bands, and so the gap, were made self-consistent with spin–orbit coupling, with no atom moved.", "The crystal has an inversion, which with time reversal keeps every level twofold, so no band's spins are split.", "The remaining notes are on the crystal's structure and ground state.", "In our tests on compounds of Rh, Ir, Pd, Pt or Au with oxygen or a halogen, the gap in r²SCAN+rVV10 was typically 30 to 50% narrower than HSE06's, which may itself be too wide.", "With spin–orbit coupling a gap in r²SCAN+rVV10 is usually too narrow, so it needn't be nearer the real one than the gap without."], "values": {"r²SCAN_gap_without_the_coupling_eV": 1.87, "r²SCAN_gap_with_the_coupling_eV": 1.7, "valence_top_at": "X", "conduction_bottom_at": "L", "valence_spin_splitting_meV": 0, "valence_spin_splitting_coefficient_α_eV_Å": 0, "conduction_spin_splitting_meV": 0, "conduction_spin_splitting_coefficient_α_eV_Å": 0}, "structure": {"cell": {"a": 10.465}, "sites": [["Rb", "8c", 0.25, 0.25, 0.25], ["Tl", "4a", 0, 0, 0], ["Rh", "4b", 0.5, 0.5, 0.5], ["Cl", "24e", 0.2758, 0, 0]], "relaxed_in": "r²SCAN+rVV10", "starting_structure": "a calculated one from the Alexandria database"}, "ground_state": {"method": "r²SCAN+rVV10", "program": "dft", "energy_above_hull_meV_per_atom": 29, "magnetic_order": "none"}, "notes_on_the_results": {"notes": ["Without the coupling, neither edge is a threefold level that lies clear of the other bands, so no split-off energy is given."]}, "run_times": {"this_property": ["r²SCAN single point, 2 runs (10 atoms): 4 s (3×3×3 k-mesh) and 5 s (5×5×5 k-mesh) on 4 vCPUs (Intel Xeon).", "r²SCAN single point with band energies, 2 runs (10 atoms, 3×3×3 k-mesh): 6 s (bands at 17 k-points) and 8 s (bands at 22 k-points) on 4 vCPUs (Intel Xeon).", "r²SCAN+SOC single point with band energies (10 atoms, 3×3×3 k-mesh, with a search for the band edges over many further k-points): 5 s on 16 vCPUs (Intel Xeon).", "Together these used 2.9 vCPU-minutes."]}}